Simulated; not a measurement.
{"formula": "CrO(PO4)", "space_group": "P-1", "property": "band gap", "method": {"name": "HSE06, without phonons or spin–orbit coupling", "program": "dft", "known_error": "In our tests on 44 magnetic insulators of 3d metals, HSE06 missed the measured gap, mostly an edge of absorption, by 0.7 eV on average, and was usually too wide."}, "notes": ["Whether the gap is direct is judged in the zone of the magnetic cell, which is twice as large as the crystal's primitive cell and folds its bands.", "Excitations within a partly filled d shell can absorb light far below this gap.", "The remaining notes are on the crystal's structure and ground state.", "r²SCAN+U can choose the wrong magnetic order, or give one to a crystal that really has none."], "caution": "The crystal's structure or ground state is in some doubt; see the notes after the results.", "structure": {"cell": {"a": 6.898, "b": 7.202, "c": 7.195, "alpha": 86.93, "beta": 67.88, "gamma": 90.01}, "sites": [["Cr", "2i", 0.1893, 0.2799, 0.0438], ["Cr", "2i", 0.3021, 0.7838, 0.4415], ["P", "2i", 0.0394, 0.0901, 0.732], ["P", "2i", 0.4682, 0.4089, 0.264], ["O", "2i", -0.0054, 0.3621, 0.2009], ["O", "2i", 0.0428, 0.8196, 0.4213], ["O", "2i", 0.1169, 0.2502, 0.8213], ["O", "2i", 0.1371, 0.0248, 0.1043], ["O", "2i", 0.2276, 0.9674, 0.6299], ["O", "2i", 0.2896, 0.545, 0.3593], ["O", "2i", 0.3441, 0.4913, 0.8987], ["O", "2i", 0.3785, 0.2577, 0.172], ["O", "2i", 0.4596, 0.8806, 0.2482], ["O", "2i", 0.4692, 0.6897, 0.5755]], "relaxed_in": "r²SCAN+U (U = 1 eV on Cr)", "starting_structure": "a calculated one from the Alexandria database"}, "values": {"band_gap_eV": 3.42, "gap_type": "indirect, but nearly direct", "least_direct_gap_eV": 3.44, "sizes_of_the_largest_moments_within_atomic_spheres_μB": {"Cr": 0.86, "O": 0.22}}, "ground_state": {"method": "r²SCAN+U", "program": "dft", "energy_above_hull_meV_per_atom": 35, "band_gap_eV": 1.89, "magnetic_order": "antiferromagnetic"}, "notes_on_the_results": {"notes": ["The remaining notes are on the crystal's structure and ground state.", "Another structure of this formula, one from the Materials Project in space group P4/n, lies 8 meV per atom below the crystal."]}, "run_times": {"this_property": ["HSE06 single point with band energies (56 atoms, 12 k-points, bands at 9 k-points, spin-polarised): 1.8 min on 32 vCPUs (AMD EPYC)."]}}